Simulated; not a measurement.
{"formula": "Li2YScAg2In2", "space_group": "P-4m2", "property": "electric field gradients and quadrupole couplings", "method": {"name": "r²SCAN", "program": "dft", "known_error": "In our tests on 74 crystals, 83 quadrupole couplings of various elements lay typically 10% from the measured ones, and within 25% four times in five, though small ones can be far off."}, "notes": ["The gradients are for atoms at rest. Vzz is the tensor's principal value of largest size. A coupling is the size of eQVzz/h, for the isotope's tabulated quadrupole moment Q (Stone, IAEA, INDC(NDS)-0833, 2021). A site's number counts its element's sites in the structure's order.", "Spin–orbit coupling is left out, which can move the gradients at and beside In. In our tests it moved some heavy elements' by next to nothing, and Bi's in Bi₂Se₃ by over half."], "caution": "Some of these results are doubtful; see the notes after them.", "values": {"sites": {"Li": {"Vzz_1e21_V_per_m2": 0.0}, "Y": {"Vzz_1e21_V_per_m2": -0.23, "asymmetry": 0.0}, "Sc": {"Vzz_1e21_V_per_m2": 0.23, "asymmetry": 0.0, "isotope": "45Sc", "quadrupole_coupling_size_MHz": 1.21, "highest_NQR_line_MHz": 0.259}, "Ag": {"Vzz_1e21_V_per_m2": -1.03, "asymmetry": 0.81}, "In1": {"Vzz_1e21_V_per_m2": 2.66, "asymmetry": 0.0, "Vzz_axis": "along c", "isotope": "115In", "quadrupole_coupling_size_MHz": 49.7, "highest_NQR_line_MHz": 8.28}, "In2": {"Vzz_1e21_V_per_m2": -2.47, "asymmetry": 0.0, "Vzz_axis": "along c", "isotope": "115In", "quadrupole_coupling_size_MHz": 46.2, "highest_NQR_line_MHz": 7.69}}}, "structure": {"cell": {"a": 4.778, "c": 6.771}, "sites": [["Li", "2g", 0, 0.5, 0.2631], ["Y", "1a", 0, 0, 0], ["Sc", "1c", 0.5, 0.5, 0.5], ["Ag", "2g", 0, 0.5, 0.7382], ["In", "1b", 0.5, 0.5, 0], ["In", "1d", 0, 0, 0.5]], "relaxed_in": "r²SCAN", "starting_structure": "a calculated one from the Open Quantum Materials Database"}, "ground_state": {"method": "r²SCAN", "program": "dft", "energy_above_hull_meV_per_atom": 6, "magnetic_order": "none"}, "notes_on_the_results": {"notes": ["By Löwdin's projections, In1's p orbital along the axis of Vzz holds 1.03 electrons, and the two across it 1.02 each on average; In2's p orbital along the axis of Vzz holds 1.05 electrons, and the two across it 1.06 each on average. These counts move charge from anions to cations, so they compare only between sites with like neighbours, and to about 0.03 electron. In our tests an imbalance of under 0.2 electron followed the gradient poorly.", "At Li, Vzz is under 0.005 in size, and is counted as zero.", "At Y, Sc and Ag, a coarser mesh of k-points may change the gradient by up to a quarter, or by 0.04 × 10²¹ V/m² where it is small.", "Where the asymmetry is near 1, Vzz's sign and axis say little.", "The remaining notes are on the crystal's structure and ground state.", "The ground state's bands, in r²SCAN, touch or overlap only slightly, and that functional can close a real gap."]}, "run_times": {"this_property": ["r²SCAN single point with electric field gradients (8 atoms, 2,592 k-points): 22 s on 16 vCPUs (Intel Xeon).", "r²SCAN single point with electric field gradients (8 atoms, 1,210 k-points): 18 s on 4 vCPUs (AMD EPYC).", "r²SCAN single point (8 atoms, 576 k-points): 17 s on 4 vCPUs (AMD EPYC).", "Together these used 8.2 vCPU-minutes."]}}